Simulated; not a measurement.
{"formula": "RbIrCl6", "space_group": "R-3m", "property": "refractive index and optical absorption", "method": {"name": "r²SCAN+rVV10 by independent particles, moved to HSE06's gap, without excitons, local fields, phonons or spin–orbit coupling", "program": "dft", "known_error": "We have no test on magnets, and in our tests on 54 other crystals with direct gaps over 1.2 eV, it missed the refractive index measured below the gap by 3% on average."}, "notes": ["Spin–orbit coupling, which is left out, may change the gap and this spectrum.", "The onsets share the error of HSE06's gap. In our one test on a magnet of a 4d or 5d metal HSE06's gap was about 2 eV wider than the measured one, and in 44 magnetic insulators of 3d metals it missed by 0.7 eV on average.", "The remaining notes are on the crystal's structure and ground state.", "Without a U, the gap in r²SCAN+rVV10 of a compound with moments on an open d shell can be several times too narrow.", "r²SCAN+rVV10 can choose the wrong magnetic order, or give one to a crystal that really has none."], "caution": "Some of these results are doubtful; see the notes after them.", "values": {"refractive_index_at_long_wavelengths": 2.59, "electronic_permittivity": 6.69, "refractive_index_at_589_nm": 2.01, "refractive_index_at_589_nm_by_polarisation": {"across c": 1.94, "along c": 2.42}, "birefringence_at_long_wavelengths": 0.205, "birefringence_at_589_nm": 0.482, "abbe_number": null, "onset_of_direct_absorption_at_1_per_μm_eV": 1.24, "onset_above_band_gap_eV": 0.1, "onset_of_direct_absorption_at_10_per_μm_eV": 1.27, "direct_absorption_at_589_nm_per_μm": 40, "efficiency_of_an_ideal_solar_cell_0.5_μm_thick_by_direct_absorption_percent": 26.8}, "structure": {"cell": {"a": 9.279, "c": 8.381}, "sites": [["Rb", "3a", 0, 0, 0], ["Ir", "3b", 0, 0, 0.5], ["Cl", "18h", 0.1164, 0.8836, 0.6598]], "relaxed_in": "r²SCAN+rVV10", "starting_structure": "a calculated one, made by putting other elements into a structure from the Materials Project or the Crystallography Open Database and relaxing it with the learned potential PET-OMat"}, "ground_state": {"method": "r²SCAN+rVV10", "program": "dft", "energy_above_hull_meV_per_atom": 35, "magnetic_order": "antiferromagnetic"}, "notes_on_the_results": {"notes": ["Every transition is moved up by 0.94 eV, which makes the least direct gap 1.24 eV, as in HSE06. The band gap in HSE06 is 1.14 eV, and without phonons nothing is absorbed between the two.", "The transition across r²SCAN+rVV10's least direct gap is forbidden or nearly so: its Kane energy 2|p|²/m is under 0.01 eV. No transition at that point up to 3.0 eV higher has a mean Kane energy of 1 eV. But absorption is strong just above that gap, so the transition across the least direct gap doesn't describe the edge.", "Up to 8 eV, the mean ε₂, smoothed by 0.1 eV, has peaks of 11 at 1.8 eV, 4.2 at 4.9 eV and 4.3 at 6.7 eV.", "Light of 589 nm lies above the direct gap, so the index there is the real part of a complex one, which we haven't tested and which can change fast with the wavelength. The mean index doesn't rise from 656 nm to 486, where it is 2.63 and 1.46, so it has no Abbe number.", "Sunlight (AM1.5G) offers 43.0 mA/cm² above the band gap of 1.14 eV, of which a film 500 nm thick on a mirror, with no reflection at its front, absorbs 34.7 by direct transitions. With only the radiative loss of a perfect absorber with that gap, a film's efficiency would be 26.8%. That is as uncertain as the absorption near the edge.", "The shift exceeds the gap that it corrects, so the strength of the absorption near the edge is uncertain. Where that absorption is strong, the index is uncertain too, even at long wavelengths. In a magnet one shift for all transitions is crude, and those within an ion's own shell, which colour many such crystals, are missing. If p, d or f levels of Ir form a band edge, spin–orbit coupling mixes them, which can brighten a weak or forbidden transition, though not one that parity forbids.", "The remaining notes are on the crystal's structure and ground state.", "The ground state leaves out spin–orbit coupling, which is strong on Ir, and can change or remove the moments, and with them the order and any gap.", "By the formula's charges, its Ir has four 5d electrons, and in an octahedron spin–orbit coupling usually leaves such an ion with no moment (J = 0). So the real crystal may well have no moments on Ir, and no order of them. In our tests K₂OsBr₆ and Ba₂YIrO₆ kept their moments even with the coupling, though both are really non-magnetic (Warzanowski et al., doi:10.1103/PhysRevB.108.125120, 2023; and Hammerath et al., arXiv:1707.06027, 2017).", "A further run with spin–orbit coupling ended with markedly other moments than the ground state's, which may or may not be the coupling's doing."]}, "run_times": {"this_property": ["HSE06 single point with band energies (16 atoms, 3×3×3 k-mesh, bands at 6 k-points, spin-polarised): 46 s on 16 vCPUs (AMD EPYC).", "r²SCAN+rVV10 single point with independent-particle optics (16 atoms, 108 k-points, 154 bands, k·p interpolation between the k-points, spin-polarised): 48 s on 16 vCPUs (Intel Xeon).", "r²SCAN+rVV10 single point with independent-particle optics (16 atoms, 108 k-points, 1 k-point for the optics, 31 empty bands, spin-polarised): 25 s on 16 vCPUs (Intel Xeon).", "Together these used 32 vCPU-minutes."]}}